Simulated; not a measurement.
{"formula": "SrMnSi2O6", "space_group": "C2/c", "property": "lattice thermal conductivity", "of": {"temperature_K": 300}, "method": {"name": "the phonons' Boltzmann equation with three-phonon, four-phonon and isotope scattering but none by spins, and wave-like tunnelling between branches, on forces from r²SCAN+U", "program": "The DFT code, phono3py 4.13 and FourPhonon 1.3, with our own scripts for the force constants", "known_error": "In our test of r²SCAN near 300 K on 44 crystals that are bonded in three dimensions, it lay typically 13% above single crystals' measured values and 50% above polycrystals', and one in ten was off by a factor of 2. None of those was a metal or a magnet, or held hydrogen."}, "notes": ["The crystal is taken as perfectly ordered, and any mixing of its elements on one kind of site, as in a solid solution, would usually lower the conductivity, and greatly if their masses differ widely.", "The conductivity is a mean over directions, for the perfect lattice as it is at 0 K, whether or not that survives to this temperature.", "The force constants were fitted to the forces in 70 randomly displaced supercells, with Born charges found by perturbation theory with PBEsol+U, on the crystal as relaxed in that, with a U of 3.9 eV on Mn.", "The forces are those of the antiferromagnetic state that was calculated, at 0 K. Heat that the spins carry is left out, and so is their scattering of phonons. That scattering would lower the lattice's part, above all where the spins are disordered. In our test at 300 K, MnF₂, MnO and MnTe, and NiO and Fe₂O₃ with a U, came out at 0.7 to 1.4 times their measured conductivities, but Cr₂O₃ at 3.4 times.", "The strongest bonds set the cubic forces' share, which says little of a loosely held atom.", "The carriers' medians are weighted by the heat that each mode carries, and that of the free path needn't be the product of the other two. These medians follow whichever modes still carry the heat, so more scattering can raise them.", "Branches are counted from the lowest at each wavevector.", "The phonons' mesh has 350 wavevectors, and a listed mode's share of the heat is that of all its equivalent wavevectors together. The modes nearest Γ also stand for the longer waves that the mesh misses, so their shares, and those of the lowest frequencies, depend on the mesh.", "Tunnelling between branches is in the conductivity, and is left out of the shares of the heat and of the medians.", "The heat capacity and the diffusivity too are the vibrations' alone.", "Wavevectors q are in the reciprocal axes of the conventional cell.", "The remaining notes are on the crystal's structure and ground state.", "In our tests on oxides of divalent Mn or Ni, the gap in r²SCAN with a U was mostly too narrow, by up to 1.8 eV.", "r²SCAN+U can choose the wrong magnetic order, or give one to a crystal that really has none."], "values": {"conductivity_W_per_m_K": 4.4, "conductivity_by_axis_W_per_m_K": {"a": 4.0, "b": 3.3, "c": 5.7}, "isotopically_pure_conductivity_W_per_m_K": 4.4, "conductivity_in_100_nm_grains_W_per_m_K": 3.4, "conductivity_by_axis_within_one_100_nm_grain_W_per_m_K": {"a": 2.9, "b": 2.5, "c": 4.8}, "frequency_below_which_heat_is_carried_in_100_nm_grains_cm-1": {"50%": 100, "90%": 454}, "percent_of_heat_by_the_lowest_three_branches_in_100_nm_grains": 41, "lattice_thermal_diffusivity_mm2_per_s": 1.8, "isochoric_heat_capacity_MJ_per_m3_K": 2.37, "heat_carriers": {"median_free_path_nm": 15, "median_speed_km_per_s": 3.1, "median_lifetime_ps": 4.8, "percent_of_heat_capacity_that_carries_half_the_heat": 1.0}, "frequency_below_which_heat_is_carried_cm-1": {"50%": 84, "90%": 410}, "percent_of_heat_by_frequency_cm-1": {"0 to 100": 61, "100 to 200": 17, "200 to 300": 8, "300 to 400": 3, "400 to 500": 5, "500 to 600": 2, "over 600": 3}, "percent_of_heat_by_branch": {"1": 15, "2": 19, "3": 19, "4": 7, "5": 8, "6": 1, "7 to 60": 31}, "modes_that_carry_the_most_heat": [{"branch": 3, "at": "q = (1/5, 0, 0)", "equivalent_wavevectors": 2, "frequency_cm-1": 47, "speed_km_per_s": 6.6, "lifetime_ps": 31, "percent_of_heat": 5.1}, {"branch": 3, "at": "q = (0, 1/5, 0)", "equivalent_wavevectors": 2, "frequency_cm-1": 45, "speed_km_per_s": 6.2, "lifetime_ps": 22, "percent_of_heat": 3.5}, {"branch": 2, "at": "q = (1/5, 0, 0)", "equivalent_wavevectors": 2, "frequency_cm-1": 28, "speed_km_per_s": 4.2, "lifetime_ps": 42, "percent_of_heat": 2.8}, {"branch": 1, "at": "q = (1/5, 1/5, 0)", "equivalent_wavevectors": 4, "frequency_cm-1": 31, "speed_km_per_s": 3.0, "lifetime_ps": 40, "percent_of_heat": 2.6}, {"branch": 5, "at": "q = (0, 1/5, 1/7)", "equivalent_wavevectors": 4, "frequency_cm-1": 84, "speed_km_per_s": 5.6, "lifetime_ps": 9.2, "percent_of_heat": 2.4}, {"branch": 3, "at": "q = (1/5, 0, −1/7)", "equivalent_wavevectors": 2, "frequency_cm-1": 62, "speed_km_per_s": 5.3, "lifetime_ps": 12, "percent_of_heat": 1.8}, {"branch": 1, "at": "q = (0, 0, 1/7)", "equivalent_wavevectors": 2, "frequency_cm-1": 32, "speed_km_per_s": 3.2, "lifetime_ps": 29, "percent_of_heat": 1.7}, {"branch": 2, "at": "q = (1/5, 0, −1/7)", "equivalent_wavevectors": 2, "frequency_cm-1": 42, "speed_km_per_s": 3.9, "lifetime_ps": 22, "percent_of_heat": 1.7}], "heat_capacity_weighted_anharmonic_linewidth_percent_of_frequency": 1.9, "cubic_forces_at_classical_thermal_displacements_percent_of_harmonic": 14, "four_phonon_percent_of_heat_carrying_phonons_scattering": 7, "tunnelling_percent_of_conductivity": 10}, "structure": {"cell": {"a": 9.997, "b": 9.431, "c": 5.293, "beta": 103.79}, "sites": [["Sr", "4e", 0, 0.194, 0.25], ["Mn", "4e", 0, 0.5971, 0.25], ["Si", "8f", 0.2164, 0.0897, 0.7801], ["O", "8f", 0.1186, 0.4156, 0.148], ["O", "8f", 0.1437, 0.2386, 0.701], ["O", "8f", 0.1557, 0.0159, 0.0186]], "relaxed_in": "r²SCAN+U (U = 1.7 eV on Mn)", "starting_structure": "a guess, made by putting other elements into another crystal's structure, and relaxing or resizing it with learned potentials"}, "ground_state": {"method": "r²SCAN+U", "program": "dft", "energy_above_hull_meV_per_atom": 0, "magnetic_order": "antiferromagnetic"}, "notes_on_the_results": {"notes": ["The conductivity would be 7% higher without four-phonon scattering, and unchanged in the relaxation-time approximation.", "Our own correction for the longest sound waves, which phono3py's mesh samples poorly, gives 13% of the conductivity.", "The grains' walls are taken to scatter every phonon. The conductivity in grains includes 0.46 W/(m K) of tunnelling, which was calculated again with the walls' scattering added to the modes' widths. The values by axis within one grain include tunnelling.", "Tunnelling isn't calculated again for the mean values without four-phonon scattering and with one isotope of each element, but is held at 0.46 W/(m K).", "By the fitted force constants, the lowest optical mode at Γ is 67 cm⁻¹, with 78% of its kinetic energy on Sr and 10% on O; and the lowest mode of the waves that double the cell, at q = (1/2, 1/2, 0), is 58 cm⁻¹, with 59% of its kinetic energy on Sr, 18% on O and 13% on Si. A mode can be low because its atoms are heavy, so these shares needn't show which atom is held most loosely.", "A separate calculation of its harmonic spectrum, by frozen waves, found no imaginary mode at its own wavevectors."]}, "run_times": {"this_property": ["Drawing of randomly displaced supercells: 4 s on 4 vCPUs (Intel Xeon).", "r²SCAN+U single point, 74 runs (spin-polarised): from 12 s (60 atoms, 2×2×2 k-mesh) to 46 s (100 atoms, 2×2×2 k-mesh) on 16 vCPUs (AMD EPYC), summing to 29 min.", "PBEsol+U single point (20 atoms, 40 k-points, spin-polarised): 17 s on 4 vCPUs (AMD EPYC).", "PBEsol+U single point (20 atoms, 180 k-points, spin-polarised): 20 s on 16 vCPUs (AMD EPYC).", "PBEsol+U relaxation (20 atoms, 40 k-points, spin-polarised, 6 steps): 12 s on 16 vCPUs (AMD EPYC).", "PBEsol+U single point with band energies, 2 runs (20 atoms, 180 k-points, spin-polarised): 25 s (bands at 32 k-points) and 33 s (bands at 88 k-points) on 16 vCPUs (AMD EPYC).", "PBEsol+U DFPT permittivity and Born charges with their ground state (20 atoms, 40 k-points, further k-points of its own for the field's response, spin-polarised): 46 s on 16 vCPUs (AMD EPYC).", "phono3py and FourPhonon, phonon Boltzmann transport with three-phonon scattering and randomly sampled four-phonon processes, after a fit of force constants to given forces (20 atoms, 350 three-phonon q-points): 6.5 min on 16 vCPUs (AMD EPYC).", "Together these used 10 vCPU-hours."]}}